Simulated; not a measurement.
{"formula": "Mg2Pd5GaSi2", "space_group": "P4/mbm", "property": "Bader charges", "method": {"name": "r²SCAN, with Bader's analysis of the density", "program": "our DFT code", "known_error": "In our tests on over 100 crystals, our DFT code's and VASP's mean charges of an element differed by 0.01 e in the median, and by about 0.3 e at most, in perchlorates, where our DFT code's match a calculation with all the electrons."}, "notes": ["Sites are numbered by element in the order of the structure's list, and are given only where an element's atoms differ by 0.05 e or more.", "A Bader charge is not an oxidation state: in a salt it's usually smaller, and in an alloy it also counts how the atoms share the space.", "Our own script averages the atoms' charges, and gives any maximum of the density on a bond between two like atoms of a non-metal or metalloid to those atoms.", "Electrons between the atoms, as in an electride, count as an atom's unless the density has a maximum there."], "structure": {"cell": {"a": 9.615, "c": 3.364}, "sites": [["Mg", "4g", 0.1705, 0.6705, 0], ["Pd", "2c", 0, 0.5, 0.5], ["Pd", "8j", 0.072, 0.2024, 0.5], ["Ga", "2a", 0, 0, 0], ["Si", "4g", 0.3703, 0.8703, 0]], "relaxed_in": "r²SCAN", "starting_structure": "a calculated one from the Alexandria database"}, "values": {"mean_charges_e": {"Mg": 1.64, "Pd": -0.92, "Ga": 0.42, "Si": 0.46}, "charges_of_unlike_sites_e": {"Pd1": -1.13, "Pd2": -0.87}, "mean_basin_volumes_Å3": {"Mg": 6.1, "Pd": 20.8, "Ga": 13.9, "Si": 12.8}}, "ground_state": {"method": "r²SCAN", "program": "our DFT code", "energy_above_hull_meV_per_atom": 69, "magnetic_order": "none"}, "run_times": {"this_property": ["Our DFT code, r²SCAN single point with Bader charges (20 atoms, 288 k-points): 11 s on 16 vCPUs (AMD EPYC)."]}}